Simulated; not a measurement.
{"formula": "BaB2C2", "space_group": "I4/mcm", "property": "spin–orbit splittings at the band edges", "method": {"name": "r²SCAN with spin–orbit coupling", "program": "dft", "known_error": "In our tests on 11 semiconductors with no atom heavier than tellurium, r²SCAN's split-off energies were typically 5% under the measured ones (in Carrier and Wei, arXiv:cond-mat/0403409), while its gaps are usually too narrow, and its spin splittings have had only one test against measurement (Sakano et al., arXiv:1205.3005)."}, "notes": ["The bands, and so the gap, were made self-consistent with spin–orbit coupling, with no atom moved.", "The crystal has an inversion, which with time reversal keeps every level twofold, so no band's spins are split.", "Coordinates of k are in the reciprocal axes of the conventional cell."], "caution": "The crystal's structure or ground state is in some doubt; see the notes after the results.", "values": {"r²SCAN_gap_without_the_coupling_eV": 0.13, "r²SCAN_gap_with_the_coupling_eV": 0.13, "valence_top_at": "near k = (0.21, 0.21, 0)", "conduction_bottom_at": "near k = (0, 0, 0.92)", "valence_spin_splitting_meV": 0, "valence_spin_splitting_coefficient_α_eV_Å": 0, "conduction_spin_splitting_meV": 0, "conduction_spin_splitting_coefficient_α_eV_Å": 0}, "structure": {"cell": {"a": 5.424, "c": 9.043}, "sites": [["Ba", "4a", 0, 0, 0.25], ["B", "8h", 0.1403, 0.6403, 0], ["C", "8h", 0.3425, 0.8425, 0]], "relaxed_in": "r²SCAN", "starting_structure": "a calculated one from the Open Quantum Materials Database"}, "ground_state": {"method": "r²SCAN", "program": "dft", "energy_above_hull_meV_per_atom": 29, "magnetic_order": "none"}, "notes_on_the_results": {"notes": ["Without the coupling, neither edge is a threefold level that lies clear of the other bands, so no split-off energy is given.", "The remaining notes are on the crystal's structure and ground state.", "In r²SCAN, a gap as narrow as this crystal's is often half the real one, or less."]}, "run_times": {"this_property": ["r²SCAN+SOC single point with band energies (10 atoms, 5×5×5 k-mesh, with a search for the band edges over many further k-points): 10 s on 16 vCPUs (AMD EPYC)."]}}